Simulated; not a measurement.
{"formula": "BaGa2As2", "space_group": "P2_1/c", "property": "point defect", "of": {"defect": "Si on As's site", "site": ["As", "4e", 0.2351, 0.6805, 0.0488]}, "method": {"name": "HSE06 supercell at one k-point, with the atoms held where r²SCAN+rVV10 left them after a search in PBEsol, and corrected for its size", "program": "VASP 6.6.1, with our DFT code for the band gap and the permittivities, and pydefect 0.10.1 for the correction", "known_error": "Only two deep acceptors' levels were checked, which were 0.06 and 0.13 eV deeper than measured."}, "notes": ["Only the nearest neighbours are listed, so longer bonds may be left out.", "The remaining notes are on the crystal's structure and ground state.", "The gap in r²SCAN+rVV10 is typically 20 to 30% too narrow, by our tests."], "caution": "Some of these results are doubtful; see the notes after them.", "structure": {"cell": {"a": 7.475, "b": 9.888, "c": 7.627, "beta": 115.39}, "sites": [["Ba", "4e", 0.0867, 0.1009, 0.2808], ["Ga", "4e", 0.4378, 0.0137, 0.7593], ["Ga", "4e", 0.4446, 0.7101, 0.8691], ["As", "4e", 0.2351, 0.6805, 0.0488], ["As", "4e", 0.2881, 0.1106, 0.9695]], "relaxed_in": "r²SCAN+rVV10", "starting_structure": "a measured one from the Crystallography Open Database"}, "values": {"host_band_gap_eV": 1.73, "stable_charges": [0, -1], "transition_levels": [{"charges": "0/-1", "above_valence_band_eV": null, "below_conduction_band_eV": null}]}, "ground_state": {"method": "r²SCAN+rVV10", "program": "our DFT code", "energy_above_hull_meV_per_atom": 0, "magnetic_order": "none"}, "notes_on_the_results": {"notes": ["Charges from +1 to −1 were calculated, in a supercell of 60 atoms whose images lie 9.9 Å apart. There, at one mean-value k-point, away from Γ, VASP relaxed nine defect structures with PBEsol, and then, with r²SCAN+rVV10, the best at each charge that the defect held. A relaxation stops, often at its first step in the second functional, once it is predicted to gain under 4 meV more in the first or 8 meV in the second, and that gain is counted. One that runs out of steps may have up to 50 meV left. The size correction (after Kumagai and Oba) uses a static permittivity of 18 to 21 by axis. Of two sites it is on the one that is lowest at a charge of −1, by 0.07 eV in PBEsol. Its other charges were started only there, and on another site its levels may differ.", "VASP then ran HSE06 on two of the defect's structures and on the perfect cell, with the atoms held. Those are the states that were stable in r²SCAN or might become so, and the hybrid hasn't tested any other charge. The valence-band top is the perfect cell's highest level, moved by r²SCAN's step from its k-point to the true top, and the gap of 1.7 eV is HSE06's by our DFT code.", "A carrier is widely spread in the hybrid. In so small a cell its exchange with itself and the size correction then make its level too deep, so that isn't settled. In our tests such acceptors came out 0.15 to 0.35 eV deeper than measured.", "As the Fermi level rises through the gap, the defect's charge goes from 0 to −1. (0/−1) isn't settled, and came out 0.36 eV above the valence-band top and 1.37 eV below the conduction-band bottom. No positive state was found to be stable in the gap.", "Counting from the valence-band top, the study from r²SCAN+rVV10's energies, in the same gap, has (0/−1) not settled.", "At a charge of −1, it has 3 Ga at 2.44 to 2.47 Å, where As had 3 Ga at 2.50 to 2.54 Å. At a charge of 0, with one unpaired electron and 40% of the atoms' spin on one Si and two Ga, it has 3 Ga at 2.43 to 2.47 Å, where As had 3 Ga at 2.50 to 2.54 Å.", "At a charge of 0 a carrier has a wide orbital, which in so small a cell gains up to 0.09 eV too much by exchange with itself, so it may be bound that much less. At a charge of 0 the structure wasn't relaxed in the hybrid, and may spread the hole too far in so polar a crystal, so its level may be deeper.", "The remaining notes are on the crystal's structure and ground state.", "Learned potentials relaxed some other structures of this formula and put them higher, and DFT didn't calculate them, so one may still be lower."]}, "run_times": {"this_property": ["Our DFT code, r²SCAN single point, 2 runs (20 atoms): 14 s (3×3×3 k-mesh) and 37 s (90 k-points) on 4 vCPUs.", "Our DFT code, r²SCAN single point with band energies, 4 runs (20 atoms): from 20 s (3×3×3 k-mesh, bands at 26 k-points) to 63 s (3×3×3 k-mesh, bands at 44 k-points) on 4 vCPUs, summing to 2.4 min.", "Our DFT code, r²SCAN single point with band energies, 2 runs (20 atoms, 3×3×3 k-mesh): 9 s (bands at 17 k-points) and 13 s (bands at 44 k-points) on 16 vCPUs (AMD EPYC).", "Our DFT code, HSE06 single point with band energies (20 atoms, 3×3×3 k-mesh, bands at 4 k-points): 3.0 min on 32 vCPUs (AMD EPYC).", "Our DFT code, r²SCAN DFPT Γ-point phonons, permittivity and Born charges with their ground state (20 atoms, 45 k-points, 144-point k-mesh for the density and further k-points of its own for the field's response): 14 s on one H100 GPU.", "pydefect, finite-size charge corrections, 10 runs: 2 to 3 s each on 4 vCPUs (AMD EPYC), summing to 28 s.", "Its runs, timed or not, include those on the perfect crystal, and the semilocal search for the defect's structures."]}}